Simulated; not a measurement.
{"capacitor": "A film of polar (Pca2₁) Hf₀.₅Zr₀.₅O₂ (001), 8 cation planes thick, at the polar bulk's lattice, between W(110) electrodes", "model": "It's a periodic stack at 0 K, which starts as one domain with abrupt, coherent interfaces, though the search may move their outermost anions. One slab of the electrode joins the film's top to the next image's bottom, which shorts the capacitor. The cell's area is 79.2 Å², each plane has 6 of the film's cations, and the electrodes are strained onto it. The alloy is one ordered arrangement, with the same composition in every layer, so its gap can differ from a random alloy's. Unless a change is named, the film starts stoichiometric, with each face ending in half of a plane of O, one for each outermost cation. Polarisation is counted from the cubic fluorite's, with every O kept between its two planes of cations.", "method": "Plane-wave PAW DFT in VASP 6.6.1 at 520 eV, with 2 irreducible k-points, Gaussian smearing of 0.15 eV and no spin. For each face the learned potential PET-MAD proposed structures, from a basin-hopping search of the registry and the outermost atoms' places, at one orientation of the electrode. Where it found several low ones, they were ranked by three DFT steps each, in a film of 6 cation planes whose middle was held as in the bulk. The whole stack's atoms and its third cell vector were then relaxed in r²SCAN+rVV10, with PET-MAD proposing the steps. Every other method is a single point on that structure. A barrier is the distance from the Fermi level to the film's band edge, extrapolated to its outermost cations along the straight line of the electrostatic potential at its middle's atoms, whose slope is the field. In a polar (001) fluorite that line is fitted with a tail from each face, which falls to 31% a plane, so its field is the one that the middle would have without the faces' distortions. r²SCAN+rVV10's edges are those of a crystal that repeats the film's middle, on a Γ-centred mesh and without spin–orbit coupling. Each other method's edges are those, moved by its difference from r²SCAN+rVV10 in the bulk. r²SCAN+rVV10, PBEsol, LDA and RPBE, whose gaps are too small, are each self-consistent in the whole stack, as is TASK, whose gap is wider. The values with HSE06's edges keep r²SCAN+rVV10's potential and Fermi level in the stack. The polarisation is the Berry phase of the crystal that repeats the middle, and the displacement field adds the electrons' response to the film's field, by PBEsol's optical permittivity. A layer's offset is null where it lacks a fifth or more of the bulk's anions. A contact is a pair within 1.2 times the sum of its covalent radii, and isn't a bond where anions lie between two metals.", "known_errors": "These ideal interfaces miss our marks against measured ones, which are rough, oxidised and full of defects. Our 52 barriers with HSE06's edges are a mean of 0.6 eV (28%) off, counting three that we couldn't calculate as wholly wrong, and their changes between electrodes 0.47 eV (94%), with 71% of signs right. In GaN the Fermi level always came out too near the valence band, by up to 1.2 eV. In our own tests, HSE06 in the whole stack differed from its edges alone by a mean of 0.15 eV, and by up to 0.7 (25%). An electrode twice as thick moved two stacks' barriers by up to 0.07 eV (3%), and Quantum ESPRESSO matched VASP's PBEsol barriers to a mean of 0.01 eV (under 1%). The barriers' changes on switching also miss our mark. Eight are a mean of 0.7 eV (130%) from measured ones, which is worse than guessing no change. SrRuO₃'s screening length on BaTiO₃ is 2.1 and 3.4 times two measured ones. An electrode twice as thick moved two stacks' changes by 0.05 eV (14 and 10%). Faces of nearly the same energy can have very different barriers, and the search can miss a lower one. Between HfO₂, Hf₀.₅Zr₀.₅O₂ and ZrO₂ on one electrode, beyond the usual shift between those films, 30% of the barriers differed by over 0.25 eV (14% of their mean), and the worst by 2.5 eV, which can reverse the change on switching. So such a difference may come from the face that was found, and not from the film or electrode.", "numerical_checks": "The relaxation took 8 DFT points, and left a largest force of 0.056 eV/Å. With the faces' tails fitted, r²SCAN+rVV10's voltage across the film, as the top's barrier less the bottom's, is 0.48 V, where a plain line gives 0.27. A single point with spin, repeated with a tighter tolerance as it hadn't settled, ended with no moment over 0.05 µB. A finer k-mesh moves PBEsol's barriers by up to 0.017 eV (0.4% of its gap), and the voltage across the film from 0.443 to 0.438 V (by 1%).", "the_film's_bulk": {"lattice": "stress-free", "atoms_in_its_cell": 12, "that_cell's_r²SCAN+rVV10_edges_A": [5.245, 5.035, 5.057], "angles_deg": [90.0, 90.0, 90.0], "gaps_eV": {"r²SCAN+rVV10": 4.59, "PBEsol": 4.03, "LDA": 3.97, "RPBE": 4.14, "TASK": 5.33, "HSE06": 5.75}, "the_polar_phase's_r²SCAN+rVV10_polarisation_across_the_film_uC_per_cm2": 54.7, "its_PBEsol_optical_permittivity": 5.22}, "the_electrodes": {"crystal": "bcc W", "face": "W(110)", "r²SCAN+rVV10_bulk_a_b_c_A": [3.153, 3.153, 3.153], "principal_strains_to_fit_the_film_percent": [2.1, 0.3], "atomic_planes": 5, "atoms_in_its_first_plane": {"W": 11}}, "on_switching": {"about": "The downward state is the upward one inverted. Each polarity has its own lowest interfaces, so these include any change in their bonding or registry, which a real electrode may not follow. The effective screening length is ε₀ times the barrier's change over the displacement field's, and is negative where that bonding outweighs the imperfect screening.", "either_electrode": {"electron_barrier_with_the_polarisation_pointing_away_less_towards_it_eV": {"r²SCAN+rVV10": -0.48, "PBEsol": -0.44, "LDA": -0.43, "RPBE": -0.45, "TASK": -0.51, "the_methods_agree_in_sign": "yes", "PBEsol_on_a_finer_k-mesh": -0.44}, "r²SCAN+rVV10_effective_screening_length_A": -0.035}}, "polarised_upwards": {"outcome": "It stays polar, with 107% of the bulk's polarisation across its middle.", "between_the_outermost_cation_planes_A": 17.61, "barriers_at_the_bottom_and_top_eV": {"HSE06's edges on r²SCAN+rVV10's line-up": {"for_electrons": [1.98, 2.46], "for_holes": [3.79, 3.32]}, "r²SCAN+rVV10": {"for_electrons": [1.56, 2.04], "for_holes": [3.06, 2.58]}, "PBEsol": {"for_electrons": [1.3, 1.74], "for_holes": [2.75, 2.31]}, "LDA": {"for_electrons": [1.25, 1.69], "for_holes": [2.75, 2.31]}, "RPBE": {"for_electrons": [1.37, 1.82], "for_holes": [2.8, 2.34]}, "TASK": {"for_electrons": [1.88, 2.4], "for_holes": [3.47, 2.95]}, "PBEsol_on_a_finer_k-mesh": {"for_electrons": [1.32, 1.76], "for_holes": [2.73, 2.29]}}, "upward_field_in_the_film_MV_per_cm": {"r²SCAN+rVV10": 2.7, "PBEsol": 2.5, "LDA": 2.5, "RPBE": 2.6, "TASK": 2.9}, "r²SCAN+rVV10_in_the_middle": {"upward_polarisation_of_its_structure_at_no_field_uC_per_cm2": 58.6, "upward_displacement_field_uC_per_cm2": 59.9, "strain_across_the_film_percent": -0.2}, "r²SCAN+rVV10_cation_planes_from_the_bottom": {"height_A": [0.0, 2.5, 5.03, 7.56, 10.09, 12.6, 15.12, 17.61], "cations'_offset_above_their_layer's_anions_A": [null, 0.29, 0.31, 0.31, 0.31, 0.32, 0.32, null], "that_offset_in_the_bulk_A": [0.29, 0.29, 0.29, 0.29, 0.29, 0.29, 0.29, 0.29], "states_at_the_Fermi_level_per_eV_and_cation": [0.1, 0.0052, 0.00027, 2.1e-05, 5.2e-05, 0.00062, 0.0085, 0.21], "cations'_mean_Bader_charge_e": [2.45, 2.67, 2.67, 2.67, 2.67, 2.67, 2.66, 2.29]}, "r²SCAN+rVV10_interfaces": {"bottom": {"outermost_cations_to_the_electrode's_first_plane_A": 2.8, "that_plane's_buckling_A": 0.22, "outermost_non-metals'_heights_beyond_those_cations_A": {"O": [1.14, 1.21, 1.23, 1.38, 1.39, 1.49]}, "contacts_from_the_film_to_the_electrode": [{"pair": "O–W", "per_nm2": 18.9, "shortest_and_mean_A": [2.06, 2.17]}, {"pair": "Zr–W", "per_nm2": 13.9, "shortest_and_mean_A": [2.94, 3.42]}, {"pair": "Hf–W", "per_nm2": 15.1, "shortest_and_mean_A": [2.95, 3.52]}], "Bader_charge_of_the_electrode's_nearer_half_e_per_nm2": 3.25, "outermost_non-metals'_mean_Bader_charges_e": {"O": -1.25}, "search": "PET-MAD relaxed 192 structures, and DFT tried 4. In J/m² over the chosen one they had 0.00, 0.04, 0.20, 0.16 in r²SCAN+rVV10, roughly, and 0.00, 0.04, 0.13, 0.14 on PET-MAD."}, "top": {"outermost_cations_to_the_electrode's_first_plane_A": 2.55, "that_plane's_buckling_A": 0.33, "outermost_non-metals'_heights_beyond_those_cations_A": {"O": [0.31, 0.35, 0.42, 0.44, 0.51, 0.9]}, "contacts_from_the_film_to_the_electrode": [{"pair": "O–W", "per_nm2": 8.8, "shortest_and_mean_A": [2.02, 2.09]}, {"pair": "Zr–W", "per_nm2": 15.1, "shortest_and_mean_A": [2.82, 3.26]}, {"pair": "Hf–W", "per_nm2": 15.1, "shortest_and_mean_A": [2.85, 3.3]}], "Bader_charge_of_the_electrode's_nearer_half_e_per_nm2": -0.1, "outermost_non-metals'_mean_Bader_charges_e": {"O": -1.26}, "search": "PET-MAD relaxed 192 structures, and DFT tried 4. In J/m² over the chosen one they had 0.00, 0.08, 0.11, 0.12 in r²SCAN+rVV10, roughly, and 0.00, 0.07, 0.09, 0.11 on PET-MAD."}}, "r²SCAN+rVV10_structure": {"formula": "O96Hf24Zr24W55", "cell_A": [[5.245, 0.0, 0.0], [0.005, 15.105, 0.0], [-0.365, 3.618, 31.751]], "only_these_atoms_are_printed": "those from 0.7 Å inside the outermost cations' planes to 3.7 Å outside", "atoms_x_y_z_A": "W 3.41 3.05 -2.92; W 0.65 4.57 -2.91; W 2.12 11.35 -2.91; W 3.90 0.49 -2.86; W 4.96 10.05 -2.85; W 1.54 14.25 -2.75; W 0.99 1.78 -2.74; W 2.47 8.52 -2.74; W 2.99 5.82 -2.73; W 0.03 7.14 -2.71; W 4.41 12.68 -2.69; O 1.37 9.98 -1.49; O 4.21 8.72 -1.39; O 3.36 14.20 -1.38; O 0.67 3.35 -1.23; O 3.28 4.24 -1.21; O 0.58 13.38 -1.14; Hf 5.03 4.91 -0.04; Zr 2.43 12.66 -0.04; Zr 2.40 2.61 -0.03; Hf 5.06 15.05 -0.01; Zr 2.52 7.54 0.03; Hf 5.10 10.02 0.09; O 0.75 6.61 0.61; O 3.38 10.99 0.66; O 3.37 0.94 0.67; Hf 0.02 7.52 17.56; Zr 2.76 10.15 17.59; Hf 0.12 2.65 17.60; Zr 2.70 4.95 17.60; Hf 0.17 12.71 17.60; Zr 2.82 14.85 17.68; O 2.12 12.08 17.91; O 4.75 10.83 17.96; O 0.76 5.69 18.02; O 3.34 6.83 18.05; O 4.12 1.19 18.12; O 1.48 1.28 18.50; W 2.13 12.31 20.01; W 0.73 5.37 20.02; W 4.90 10.83 20.02; W 3.21 6.84 20.06; W 4.07 1.29 20.16; W 1.34 2.67 20.17; W 1.54 15.01 20.19; W 3.66 4.02 20.20; W 4.45 13.64 20.20; W 2.59 9.52 20.33; W 0.27 8.17 20.34"}}, "run_times": ["r²SCAN+rVV10 relaxation of the film's bulk crystal in VASP (12 atoms): 974 s on 32 vCPUs (AMD EPYC).", "r²SCAN+rVV10, PBEsol, LDA, RPBE, TASK band edges of the film's bulk crystal in VASP (12 atoms): 110 s on 32 vCPUs (AMD EPYC).", "HSE06 band edges of the film's bulk crystal in VASP (12 atoms): 2,856 s on 32 vCPUs (AMD EPYC).", "r²SCAN+rVV10 Berry phases and PBEsol optical permittivity of the film's bulk crystal in VASP (12 atoms): 1,084 s on 32 vCPUs (AMD EPYC).", "r²SCAN+rVV10 relaxation of an electrode's bulk crystal in VASP (2 atoms): 181 s on 16 vCPUs (AMD EPYC).", "search for an interface's structure with the learned potential PET-MAD, 2 runs (127 atoms): 578 to 656 s each on 32 vCPUs (Intel Xeon).", "first relaxation of a capacitor with the learned potential PET-MAD, 8 runs (163 to 199 atoms): 20 to 67 s each on 8 vCPUs (AMD EPYC).", "r²SCAN+rVV10 relaxation of a capacitor in VASP, with steps from PET-MAD, 8 runs (163 to 199 atoms): 1,349 to 3,618 s each on 32 vCPUs (AMD EPYC, Intel Xeon).", "r²SCAN+rVV10 single point of a capacitor in VASP, with Bader charges by critic2 (199 atoms): 2,313 s on 32 vCPUs (AMD EPYC).", "PBEsol, LDA, RPBE single points of a capacitor in VASP (199 atoms): 1,621 s on 32 vCPUs (AMD EPYC).", "PBEsol single point of a capacitor in VASP (199 atoms): 2,415 s on 32 vCPUs (AMD EPYC).", "r²SCAN+rVV10 single point of a capacitor with spin in VASP (199 atoms): 2,469 s on 32 vCPUs (AMD EPYC).", "tighter r²SCAN+rVV10 single point of a capacitor with spin in VASP (199 atoms): 4,264 s on 32 vCPUs (AMD EPYC).", "TASK single point of a capacitor in VASP (199 atoms): 2,053 s on 32 vCPUs (AMD EPYC).", "r²SCAN+rVV10 band edges and Berry phase of a crystal that repeats the film's middle in VASP (12 atoms): 81 s on 32 vCPUs (AMD EPYC)."]}